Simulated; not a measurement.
{"formula": "Mo3Fe3N", "space_group": "Fd-3m", "property": "dilute substitutional solute", "of": {"solute": "P"}, "method": {"name": "r²SCAN supercell, relaxed in a fixed cell and corrected for its strain", "program": "dft", "known_error": "In pure non-magnetic metals, plain r²SCAN missed 22 measured heats of solution by 0.13 eV on average and up to 0.5, 32 changes of volume by 0.6 Å³ and up to 3.8, with transition metals' the worst, and 18 bindings with a vacancy by 0.07 eV and up to 0.2, and all three heats at saturation were 0.3 to 0.7 eV too high; no compound was checked; no magnet was checked in this functional."}, "notes": ["One atom of P took the place of one of Fe or N or Mo in a ferromagnetic supercell of 112 atoms that repeats every 11.2 Å, and the atoms were relaxed in the fixed cell. Each of four unlike sites was calculated.", "An element's sites are numbered in the order in which the structure lists them.", "The remaining notes are on the crystal's structure and ground state.", "r²SCAN can give a metal moments that are too large, or that the real one lacks, and can choose the wrong order.", "r²SCAN puts the magnetic metals Cr, Fe and Co too low in energy beside many of their compounds, so this crystal's energy above the hull may be too high."], "values": {"replaces": "Fe", "site": ["Fe", "16c", 0, 0, 0], "heat_of_solution_from_its_element_eV": -1.67, "chemical_potential_of_the_replaced_atom_for_that_heat_from_its_element_eV": 0.0, "heat_of_solution_at_saturation_eV": -0.24, "change_of_volume_Å3_per_solute_atom": -3.0}, "structure": {"origin_choice": 2, "cell": {"a": 11.154}, "sites": [["Mo", "48f", 0.4318, 0.125, 0.125], ["Fe", "16c", 0, 0, 0], ["Fe", "32e", 0.2069, 0.2069, 0.2069], ["N", "16d", 0.5, 0.5, 0.5]], "relaxed_in": "r²SCAN", "starting_structure": "a calculated one from the Materials Project"}, "ground_state": {"method": "r²SCAN", "program": "dft", "energy_above_hull_meV_per_atom": 26, "magnetic_order": "ferromagnetic"}, "notes_on_the_results": {"notes": ["Its heat of solution on Fe1 is −1.67 eV, counted from black P (space group Cmce; measured enthalpies usually start from red P or else from white P, which lies higher), so dissolving it gives off heat. By these energies the host lies above a mixture of other phases, and so can't grow in equilibrium. The conditions that those would set stand in for its growth, with a chemical potential, counted from the element at 0 K, of 0.00 eV for Fe. The heat would be −1.39 eV on Fe2, 0.46 eV on N and 0.83 eV on Mo. At saturation the heat on Fe1 is −0.24 eV, with chemical potentials, counted from the elements at 0 K, of −1.43 eV for P and 0.00 eV for Fe, in equilibrium with elemental Fe, elemental Mo and solid Mo₃P from the Materials Project. With little or no cost even then, it may dissolve far beyond the dilute limit, or form a compound that isn't listed. The host lies 26 meV per atom above its competing phases of other formulas, and is taken as level with them for the chemical potentials, which is a convention: setting them by the host and some of those phases could move a heat by many times that much.", "With the P on Fe1, relaxing moves the nearest atoms: 6 Fe by under 0.01 Å; 6 Mo by 0.03 Å inwards. The P stays on the site, and as nearest neighbours has 6 Fe at 2.40 Å and 6 Mo at 2.80 Å. By the cell's stress and the host's bulk modulus, each atom of P would shrink the crystal by 3.0 Å³, or 24% of a mean atom's volume. The P has next to no moment. It changes the crystal's net moment by −3.27 μB.", "On Fe2 the P would change the volume by −3.4 Å³, and has 6 Fe at 2.37 to 2.54 Å and 6 Mo at 2.67 to 2.82 Å. On N it would change the volume by +11.0 Å³, and has 6 Mo at 2.31 Å. On Mo it would change the volume by +0.4 Å³, ends 0.76 Å off the site, and has 6 Fe at 2.30 to 2.68 Å and 2 N at 2.73 Å.", "No site between the atoms was calculated. Each cell was relaxed again after the P had been pushed 0.3 Å off its place, so that no symmetry could hold it. That gained no more than 0.02 eV. A lower form may still have been missed. Zero-point motion and the entropy of vibrations are left out."]}, "run_times": {"this_property": ["Choice of a supercell, 2 runs: 2 s each on 16 vCPUs (AMD EPYC).", "r²SCAN single point, 7 runs (spin-polarised): from 21 s (28 atoms, 432 k-points) to 12 min (112 atoms, 108 k-points) on 16 vCPUs (AMD EPYC), summing to 29 min.", "r²SCAN relaxation in a fixed cell, 12 runs (112 atoms, 3×3×3 k-mesh, spin-polarised): from 2.2 min (4 steps) to 15 min (6 steps) on 16 vCPUs (AMD EPYC), summing to 89 min.", "Together these used 31 vCPU-hours.", "Its runs, timed or not, include those on the perfect crystal, but not any shared ones behind its elements' energies and its competing phases."]}}